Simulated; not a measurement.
{"formula": "KAuS2", "space_group": "P4/mbm", "property": "Bader charges", "method": {"name": "r²SCAN+rVV10, with Bader's analysis of the density", "program": "our DFT code", "known_error": "In our tests on over 100 crystals, our DFT code's and VASP's mean charges of an element differed by 0.01 e in the median, and by about 0.3 e at most, in perchlorates, where our DFT code's match a calculation with all the electrons."}, "notes": ["A Bader charge is not an oxidation state: in a salt it's usually smaller, and in an alloy it also counts how the atoms share the space.", "Our own script averages the atoms' charges, and gives any maximum of the density on a bond between two like atoms of a non-metal or metalloid to those atoms.", "The values leave out spin–orbit coupling.", "The remaining notes are on the crystal's structure and ground state.", "The gap in r²SCAN+rVV10 is typically 20 to 30% too narrow, by our tests."], "values": {"mean_charges_e": {"K": 0.82, "Au": 0.35, "S": -0.59}, "mean_basin_volumes_Å3": {"K": 19.7, "Au": 22.5, "S": 26.9}}, "structure": {"cell": {"a": 7.405, "c": 3.501}, "sites": [["K", "2a", 0, 0, 0], ["Au", "2d", 0, 0.5, 0], ["S", "4h", 0.1517, 0.6517, 0.5]], "relaxed_in": "r²SCAN+rVV10", "starting_structure": "a calculated one, made by putting other elements into a structure from the Materials Project or the Crystallography Open Database and relaxing it with the learned potential PET-OMat"}, "ground_state": {"method": "r²SCAN+rVV10", "program": "our DFT code", "energy_above_hull_meV_per_atom": 0, "magnetic_order": "none"}, "run_times": {"this_property": ["Our DFT code, r²SCAN+rVV10 single point with Bader charges (8 atoms, 192 k-points): 18 s on 4 vCPUs (Intel Xeon)."]}}